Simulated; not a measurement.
{"formula": "Na3Eu3Bi2Sb", "space_group": "P-62m", "property": "Mössbauer parameters", "of": {"nucleus": "121Sb"}, "method": {"name": "r²SCAN+rVV10", "program": "dft", "known_error": "In our tests its isomer shifts missed 16 measured ones by 0.5 mm/s on average, and its quadrupole couplings missed 83 measured ones of various elements, three of them Sb's, by 10% in the median."}, "notes": ["The parameters are for atoms at rest. Velocities are for the γ ray of 37.13 keV. The coupling is eQVzz, for the ground level's tabulated quadrupole moment Q of −543 mb (Stone, IAEA, INDC(NDS)-0833, 2021).", "The hyperfine field rests on the calculated magnetic order, leaves out its orbital and dipolar parts, and isn't given as a value. At Sb in Pd₂MnSb it was 15% too large (Phys. Rev. C 13, OSTI 7362589).", "The isomer shift is against InSb, from the density at the nucleus by a straight line that is fitted to the measured shifts of 16 sites. In our tests that line put InSb itself at +0.47 mm/s, and not at zero. How well it ranks similar crystals hasn't been tested.", "Spin–orbit coupling is left out, which can move the gradients at and beside Eu, Bi and Sb. In our tests it moved some heavy elements' by next to nothing, and Bi's in Bi₂Se₃ by over half.", "The gradients are those of the magnetic state, whose order, uneven filling of the orbitals or slight distortion can give a site a gradient or an asymmetry that the structure's symmetry forbids.", "The remaining notes are on the crystal's structure and ground state.", "r²SCAN can make the volume of a compound of divalent Eu 5% too small.", "r²SCAN puts europium's filled 4f states too high, so the real gap may be much wider than r²SCAN's.", "The ground state's two gaps alone don't show whether spin–orbit coupling has inverted the bands.", "With spin–orbit coupling a gap in r²SCAN+rVV10 is usually too narrow, unless the bands are inverted, so it needn't be nearer the real one than the gap without.", "r²SCAN+rVV10 can choose the wrong magnetic order, or give one to a crystal that really has none."], "structure": {"cell": {"a": 8.167, "c": 4.85}, "sites": [["Na", "3f", 0.2392, 0, 0], ["Eu", "3g", 0.5858, 0, 0.5], ["Bi", "2c", "1/3", "2/3", 0], ["Sb", "1b", 0, 0, 0.5]], "relaxed_in": "r²SCAN+rVV10", "starting_structure": "a calculated one from the Open Quantum Materials Database"}, "values": {"sites": {"Sb": {"isomer_shift_mm_per_s": 1.35, "quadrupole_coupling_mm_per_s": 3.05, "Vzz_1e21_V_per_m2": -6.96, "asymmetry": 0, "Vzz_axis": "along c", "contact_hyperfine_field_T": null}}}, "ground_state": {"method": "r²SCAN+rVV10", "program": "dft", "energy_above_hull_meV_per_atom": 2, "magnetic_order": "antiferromagnetic"}, "notes_on_the_results": {"notes": ["At Sb the calculation gives a contact hyperfine field of size 6.5 T.", "By Löwdin's projections, Sb's valence shell holds 1.60 s and 4.38 p electrons, of which the p orbital along the axis of Vzz holds 1.54 electrons, and the two across it 1.42 each on average. These counts move charge from anions to cations, so they compare only between sites with like neighbours, and to about 0.03 electron. In our tests an imbalance of under 0.2 electron followed the gradient poorly. In a few test crystals an s electron was worth about −19 mm/s of shift, and a p electron +1."]}, "run_times": {"this_property": ["r²SCAN+rVV10 single point with electric field gradients (18 atoms, 180 k-points, spin-polarised): 50 s on 16 vCPUs (Intel Xeon).", "r²SCAN+rVV10 single point (18 atoms, 180 k-points, spin-polarised): 82 s on 16 vCPUs (Intel Xeon).", "Together these used 35 vCPU-minutes."]}}